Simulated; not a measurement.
{"material": "amorphous SiO₂/largely crystalline HfO₂ with an oxide layer of 50% Al and 50% Sc", "family": "dipole layers between amorphous silica and largely crystalline hafnia", "design": {"dopant": "Sc", "codopant": "Al", "share": 50}, "added_cations_1e14_per_cm2": {"Al": 3.63, "Sc": 3.63}, "method": "Learned potentials made this structure. NEP89 quenched the two films, and PET-MAD relaxed them, and then, with every mass set to 25 u, melted the middle of the stack at 5000 K, held it at 3200 K for 4.5 ps, cooled it to 1400 K in 9 ps and then to 100 K, and relaxed it. r²SCAN at 500 eV (PAW, Γ point, dipole correction) then relaxed it for up to 12 steps, towards 0.12 eV/Å. Atoms tagged 0 stayed where the potentials put them, and those tagged 2 moved as one body. The undoped stacks' and crystalline oxides' values were calculated beforehand in the DFT code, with the same PAW files. A threshold shift is the vacuum step of a blank, which is the same stack with a layer of HfO₂, less this stack's.", "check_against_measurements": "This method missed its check: for six elements, differences between mean shifts were 0.32 V off, where 0.25 was allowed and predicting no change gives 0.44. That supports a large change's direction, and not its size. The other quantities are unchecked. Measured with Al alone, in other stacks: +40 mV for each 10¹⁴/cm² (Suarez-Segovia et al., IEEE Electron Device Letters), and +0.12 V for 0.56 nm of its oxide (Zheng et al., IEEE Transactions on Electron Devices, 2022). Measured with Sc alone, in other stacks: −0.05 V for a whole film of its oxide, with fixed charge taken out (Adachi et al., ECS Transactions 11(4), 157, 2007).", "limits": "There is no silicon channel, gate metal or fixed charge, and the layer was put at the interface by hand. The potentials have no explicit long-range electrostatics. PET-MAD's energies favour large dipoles more than r²SCAN's do, so it probably exaggerates differences between layers. The slab's free faces can set its gap. The melt's height is fixed by an assumed volume for each oxide, which the added thickness mostly repeats.", "note": "This is one small glass. Its step scatters from glass to glass by 0.6 to 1.2 V, depending on the layer, so only the mean of many is a prediction. A state's shares are as the DFT code divides it among the atoms, and another division would give other shares.", "zero_of_the_shifts": "The blank only adds HfO₂ to HfO₂, which should shift nothing, yet its vacuum step lies 0.26 ± 0.05 V from that of the stack with no layer, for an unknown cause. So the zero of these shifts is unsure by about that much, and those from the blank were mostly more negative than the measured ones. This layer's mean shift is negative from the blank and positive from the stack with no layer, so the calculation doesn't show which way it moves a threshold.", "threshold_shift_of_all_cells_V": {"mean": -0.108, "standard_error": 0.071, "cells": 127, "mean_from_the_stack_with_no_layer": 0.156}, "r2SCAN": {"vacuum_step_hafnia_less_silica_eV": -1.523, "slab_gap_eV": 4.107, "highest_filled_state_shares": {"O": 0.94, "Si": 0.02, "Hf": 0.02, "Al": 0.0, "Sc": 0.02}, "lowest_empty_state_shares": {"O": 0.4, "Si": 0.0, "Hf": 0.6, "Al": 0.0, "Sc": 0.0}, "threshold_shift_V": -0.335, "largest_force_left_eV_per_angstrom": 0.101, "dopants": {"Al": {"effective_coordination_number": 4.08, "oxygen_bond_angstrom": 1.796, "share_of_its_oxygens_on_Si": 0.21, "share_of_its_oxygens_on_Hf": 0.71}, "Sc": {"effective_coordination_number": 5.31, "oxygen_bond_angstrom": 2.103, "share_of_its_oxygens_on_Si": 0.32, "share_of_its_oxygens_on_Hf": 0.68}}, "Si_O_Si_bridges": 42, "oxygens_on_one_Si": 12, "O_O_bonds": 0}, "structure_from_the_learned_potentials": {"cell_angstrom": [10.5, 10.5, 29.0], "elements": "O O Si O Si O O O O O Si Si O O O O O O O Si O O Si O O O O O Si O O O O Si O Si O Si O O Si O O O Si O O O Si O Si Si Si Si Si O O O O O O O O O Si Si Si Si O Si O Si Hf O O O Hf Hf O O O O O O Hf Hf O O O O O O O O O O O O O O O Hf Hf O O Hf Hf O O Hf Hf O O O Hf O O Hf Hf Hf O Hf O O O O O Hf O O Hf Hf O Hf O O O O Hf Hf O O Hf Hf O O O O Al Sc Sc O O O O O Sc O O Al Al Sc O Al", "tags": "00010011011110000011101100110101000001010110010010111111110011111000000011221221212122212111122122222211211112222122112211212112221121111212111211111111111111111111", "positions_angstrom": [[3.497, 2.172, 6.465], [4.709, 10.22, 8.792], [0.591, 2.062, 8.827], [7.403, 2.556, 9.548], [2.102, 1.363, 6.475], [1.678, 7.81, 5.367], [0.937, 2.038, 10.394], [3.969, 6.039, 10.605], [9.574, 1.588, 8.483], [8.702, 0.542, 10.721], [6.06, 3.412, 9.387], [9.631, 5.377, 11.937], [5.521, 3.972, 10.831], [1.025, 2.388, 5.81], [9.637, 4.157, 6.558], [4.038, 8.484, 6.019], [7.383, 0.137, 8.434], [5.687, 0.768, 6.625], [4.504, 8.752, 10.775], [4.074, 4.657, 11.407], [10.201, 5.999, 10.542], [10.448, 8.305, 9.1], [4.477, 10.359, 10.388], [0.337, 4.647, 12.708], [1.365, 6.654, 7.748], [8.922, 6.267, 8.179], [8.228, 7.566, 10.452], [2.264, 7.847, 10.037], [2.509, 8.99, 6.125], [8.152, 9.126, 12.509], [2.26, 10.498, 5.6], [3.191, 0.769, 10.809], [4.19, 7.248, 8.396], [8.236, 1.189, 9.302], [9.948, 6.637, 5.832], [6.011, 10.142, 7.766], [7.526, 5.428, 6.138], [3.841, 7.494, 9.979], [5.747, 3.474, 6.54], [5.076, 10.187, 13.278], [4.978, 2.168, 7.08], [8.311, 4.52, 11.808], [10.223, 5.416, 15.189], [4.911, 2.234, 8.723], [9.001, 5.64, 6.687], [6.639, 6.828, 12.514], [5.216, 6.1, 6.5], [1.629, 1.094, 8.024], [0.762, 4.524, 14.258], [0.963, 3.523, 8.187], [3.972, 9.763, 14.418], [9.45, 7.04, 9.509], [5.845, 0.949, 12.657], [2.33, 2.109, 11.242], [7.933, 7.61, 12.063], [4.414, 5.058, 12.924], [3.014, 3.557, 10.92], [2.0, 2.179, 12.799], [6.573, 4.87, 8.593], [2.074, 9.091, 7.678], [7.481, 1.004, 13.018], [5.738, 0.661, 11.053], [10.043, 0.407, 13.069], [5.516, 2.351, 13.343], [8.669, 0.139, 12.287], [6.244, 4.941, 6.986], [4.938, 7.596, 7.028], [1.471, 7.997, 8.673], [6.199, 8.6, 7.3], [1.042, 6.544, 6.149], [1.518, 5.007, 5.865], [0.704, 3.779, 6.585], [9.672, 9.103, 19.466], [4.861, 2.558, 19.228], [6.391, 6.417, 21.817], [9.891, 3.894, 21.628], [6.34, 3.83, 19.555], [8.141, 5.301, 22.11], [8.137, 9.18, 23.563], [2.731, 6.762, 16.643], [6.391, 3.892, 21.626], [4.008, 8.138, 14.454], [2.89, 6.416, 21.819], [2.38, 7.247, 19.301], [4.64, 5.302, 22.11], [1.139, 0.054, 22.095], [8.144, 6.742, 23.63], [8.324, 5.119, 19.951], [9.89, 1.173, 21.81], [2.758, 2.141, 17.748], [4.888, 8.018, 18.81], [10.089, 4.869, 17.793], [4.674, 5.082, 19.957], [4.638, 9.181, 23.567], [4.641, 6.741, 23.633], [1.141, 2.329, 19.701], [6.388, 9.145, 21.614], [4.639, 3.928, 23.579], [9.891, 6.419, 21.808], [4.638, 1.486, 23.624], [9.891, 9.148, 21.612], [6.391, 7.891, 23.2], [3.689, 6.281, 14.916], [4.624, 10.32, 20.034], [2.89, 9.142, 21.613], [8.454, 6.27, 18.263], [10.02, 3.555, 19.504], [9.504, 10.251, 17.829], [8.017, 2.653, 19.266], [1.139, 5.302, 22.108], [9.891, 7.889, 23.195], [1.141, 3.928, 23.58], [1.14, 1.485, 23.626], [2.908, 4.748, 18.052], [2.89, 7.891, 23.2], [2.89, 1.168, 21.808], [2.479, 10.19, 13.933], [1.09, 1.018, 14.103], [9.89, 2.635, 23.208], [6.39, 2.634, 23.206], [6.102, 2.203, 16.628], [1.204, 0.929, 18.021], [8.139, 3.927, 23.582], [2.234, 5.012, 14.484], [2.889, 3.892, 21.624], [1.045, 4.956, 19.917], [9.558, 8.497, 15.338], [4.639, 0.052, 22.094], [1.136, 6.74, 23.63], [6.39, 1.169, 21.812], [7.875, 1.504, 17.544], [2.984, 3.39, 19.445], [8.14, 1.486, 23.628], [3.094, 9.052, 19.462], [1.036, 10.054, 19.778], [6.908, 4.35, 14.484], [8.14, 10.308, 20.055], [1.139, 9.18, 23.566], [1.391, 6.138, 18.098], [8.14, 0.055, 22.094], [10.214, 7.404, 18.414], [5.152, 5.68, 16.089], [6.339, 9.315, 19.471], [2.89, 2.634, 23.204], [7.836, 7.923, 19.141], [8.378, 0.842, 15.687], [9.177, 6.75, 12.954], [8.012, 6.352, 16.209], [9.59, 10.066, 16.026], [6.989, 2.332, 14.823], [6.516, 4.827, 12.656], [2.794, 10.122, 17.881], [8.139, 3.5, 16.403], [10.092, 2.364, 17.661], [0.404, 3.074, 14.987], [6.44, 0.118, 18.005], [4.543, 1.024, 17.405], [0.674, 0.43, 16.015], [4.386, 0.073, 15.737], [6.833, 4.951, 16.152], [9.206, 6.878, 14.947], [4.445, 6.157, 18.062], [6.576, 5.17, 18.012], [9.879, 3.677, 16.405]]}, "structure_after_r2SCAN": {"cell_angstrom": [10.5, 10.5, 29.0], "elements": "O O Si O Si O O O O O Si Si O O O O O O O Si O O Si O O O O O Si O O O O Si O Si O Si O O Si O O O Si O O O Si O Si Si Si Si Si O O O O O O O O O Si Si Si Si O Si O Si Hf O O O Hf Hf O O O O O O Hf Hf O O O O O O O O O O O O O O O Hf Hf O O Hf Hf O O Hf Hf O O O Hf O O Hf Hf Hf O Hf O O O O O Hf O O Hf Hf O Hf O O O O Hf Hf O O Hf Hf O O O O Al Sc Sc O O O O O Sc O O Al Al Sc O Al", "tags": "00010011011110000011101100110101000001010110010010111111110011111000000011221221212122212111122122222211211112222122112211212112221121111212111211111111111111111111", "positions_angstrom": [[3.497, 2.172, 6.465], [4.709, 10.22, 8.792], [0.591, 2.062, 8.827], [7.411, 2.545, 9.548], [2.102, 1.363, 6.475], [1.678, 7.81, 5.367], [0.951, 2.042, 10.39], [4.012, 6.004, 10.636], [9.574, 1.588, 8.483], [8.731, 0.468, 10.674], [6.077, 3.394, 9.355], [9.732, 5.197, 11.794], [5.575, 3.92, 10.815], [1.025, 2.388, 5.81], [9.637, 4.157, 6.558], [4.038, 8.484, 6.019], [7.383, 0.137, 8.434], [5.687, 0.768, 6.625], [4.498, 8.707, 10.759], [4.14, 4.59, 11.377], [10.32, 5.92, 10.455], [10.448, 8.305, 9.1], [4.474, 10.308, 10.38], [0.357, 4.33, 12.544], [1.365, 6.654, 7.748], [8.922, 6.267, 8.179], [8.277, 7.426, 10.47], [2.262, 7.794, 10.033], [2.509, 8.99, 6.125], [8.369, 8.976, 12.493], [2.26, 10.498, 5.6], [3.179, 0.717, 10.741], [4.19, 7.248, 8.396], [8.236, 1.189, 9.302], [9.948, 6.637, 5.832], [6.011, 10.142, 7.766], [7.526, 5.428, 6.138], [3.838, 7.447, 9.979], [5.747, 3.474, 6.54], [5.373, 9.718, 13.218], [4.978, 2.168, 7.08], [8.368, 4.428, 11.589], [10.373, 5.039, 15.036], [4.911, 2.234, 8.723], [9.001, 5.64, 6.687], [6.783, 6.724, 12.611], [5.216, 6.1, 6.5], [1.629, 1.094, 8.024], [0.876, 4.153, 14.071], [0.963, 3.523, 8.187], [4.148, 9.367, 14.258], [9.506, 6.992, 9.5], [5.93, 0.627, 12.7], [2.365, 2.067, 11.202], [8.078, 7.465, 12.089], [4.564, 4.903, 12.894], [3.062, 3.513, 10.893], [2.103, 2.079, 12.771], [6.573, 4.87, 8.593], [2.074, 9.091, 7.678], [7.584, 0.824, 12.958], [5.73, 0.57, 11.086], [10.216, 0.257, 12.922], [5.485, 1.885, 13.555], [8.8, 0.004, 12.217], [6.244, 4.941, 6.986], [4.938, 7.596, 7.028], [1.471, 7.997, 8.673], [6.199, 8.6, 7.3], [1.042, 6.544, 6.149], [1.518, 5.007, 5.865], [0.704, 3.779, 6.585], [9.879, 8.57, 19.29], [5.03, 2.004, 19.124], [6.59, 5.826, 21.632], [10.09, 3.304, 21.442], [6.511, 3.286, 19.35], [8.34, 4.711, 21.924], [8.336, 8.59, 23.378], [2.832, 6.273, 16.488], [6.59, 3.302, 21.441], [4.024, 7.754, 14.277], [3.09, 5.826, 21.634], [2.696, 6.634, 19.106], [4.839, 4.712, 21.924], [1.338, -0.536, 21.91], [8.343, 6.151, 23.444], [8.515, 4.567, 19.778], [10.089, 0.583, 21.624], [2.966, 1.586, 17.601], [5.102, 7.496, 18.605], [10.274, 4.353, 17.634], [4.857, 4.529, 19.775], [4.837, 8.591, 23.382], [4.84, 6.151, 23.448], [1.319, 1.769, 19.526], [6.587, 8.554, 21.429], [4.838, 3.337, 23.394], [10.09, 5.829, 21.622], [4.838, 0.896, 23.439], [10.09, 8.557, 21.427], [6.59, 7.301, 23.015], [3.815, 5.893, 14.766], [4.822, 9.762, 19.835], [3.09, 8.552, 21.428], [8.654, 5.742, 18.123], [10.205, 3.006, 19.329], [9.774, 9.741, 17.659], [8.206, 2.119, 19.132], [1.339, 4.712, 21.923], [10.09, 7.299, 23.01], [1.34, 3.338, 23.395], [1.339, 0.895, 23.441], [3.085, 4.19, 17.844], [3.09, 7.3, 23.015], [3.089, 0.578, 21.623], [2.745, 9.962, 13.671], [1.309, 0.724, 13.963], [10.09, 2.045, 23.022], [6.589, 2.044, 23.021], [6.309, 1.727, 16.651], [1.402, 0.389, 17.872], [8.338, 3.337, 23.397], [2.348, 4.664, 14.235], [3.088, 3.302, 21.439], [1.258, 4.387, 19.743], [9.787, 8.105, 15.186], [4.838, -0.538, 21.909], [1.335, 6.15, 23.445], [6.589, 0.579, 21.626], [8.06, 0.949, 17.445], [3.157, 2.858, 19.266], [8.339, 0.895, 23.443], [3.296, 8.485, 19.281], [1.245, 9.492, 19.63], [7.057, 3.995, 14.33], [8.344, 9.78, 19.859], [1.338, 8.59, 23.381], [1.578, 5.598, 17.926], [8.339, -0.535, 21.909], [10.431, 6.866, 18.292], [5.312, 5.315, 15.933], [6.546, 8.749, 19.292], [3.089, 2.044, 23.019], [8.062, 7.38, 19.022], [8.568, 0.413, 15.562], [9.319, 6.51, 12.874], [8.191, 5.972, 16.089], [9.814, 9.665, 15.849], [7.119, 1.975, 14.791], [6.669, 4.735, 12.586], [2.948, 9.555, 17.713], [8.289, 3.1, 16.241], [10.254, 1.857, 17.492], [0.553, 2.702, 14.835], [6.662, -0.481, 17.807], [4.747, 0.484, 17.314], [0.893, 0.027, 15.823], [4.543, -0.404, 15.624], [6.993, 4.61, 15.993], [9.388, 6.501, 14.842], [4.594, 5.651, 17.923], [6.752, 4.692, 17.849], [10.023, 3.183, 16.257]]}, "run_times": ["melt and quench of 2 cells with the learned potential PET-MAD, 64 runs (164 atoms): 2,060 to 5,225 s each on 4 vCPUs (AMD EPYC, Intel Xeon).", "r²SCAN relaxation, 128 runs (164 atoms): 98 to 963 s each on 16 vCPUs (AMD EPYC, Intel Xeon).", "HSE06 single point, 4 runs (164 atoms): 377 to 1,376 s each on 16 vCPUs (AMD EPYC, Intel Xeon)."]}